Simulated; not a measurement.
{"material": "amorphous Si₅₂La₂₅Mg₂₃ oxide", "nominal_atomic_percent": {"La": 9.45, "Mg": 8.7, "O": 62.19, "Si": 19.66}, "how_its_cells_were_made": "The learned potential PET-MAD-S 1.6 cooled 6 melts of about 102 atoms (starting temperature 3800 to 4400 K) at 83 to 97 K/ps, with its pressure corrected to DFT's, to 45% of their starting temperature, and then to 300 K in a few ps. VASP, in r²SCAN+rVV10 without spin, then relaxed each glass's atoms and volume at 0 K. Springs kept the hot anions from pairing. So fast a quench leaves more disorder than a real glass has, and the composition may really crystallise or unmix.", "cell": "Number 6 of 6. One cell's values scatter about the glass's.", "atoms_in_the_cell": {"La": 10, "Mg": 9, "O": 64, "Si": 20}, "structure": {"method": "A learned potential's quench, last relaxed in r²SCAN+rVV10 by our DFT code.", "cubic_cell_side_angstrom": 11.144, "positions_angstrom": {"La": [[1.57, 3.49, 8.63], [4.53, 2.23, 6.01], [7.13, 0.33, 0.5], [8.29, 6.1, 3.03], [1.19, 4.58, 2.37], [2.87, 9.97, 1.12], [0.35, 10.09, 9.74], [10.29, 1.06, 2.87], [8.57, 8.96, 5.65], [4.97, 4.31, 2.92]], "Mg": [[2.83, 5.52, 5.9], [3.05, 9.56, 8.15], [5.9, 8.15, 1.96], [7.01, 3.58, 8.75], [9.92, 5.33, 7.96], [1.89, 7.93, 4.24], [5.02, 6.59, 8.27], [9.5, 2.31, 9.53], [8.86, 3.5, 6.02]], "O": [[6.11, 4.95, 7.75], [9.0, 10.3, 1.28], [3.57, 7.17, 4.91], [4.11, 7.89, 0.96], [4.74, 10.95, 8.28], [5.92, 2.09, 8.15], [2.37, 2.5, 11.03], [0.72, 5.7, 8.44], [7.79, 8.52, 3.04], [4.81, 3.22, 0.95], [1.54, 8.27, 8.43], [7.0, 7.11, 9.42], [9.16, 4.84, 0.85], [2.44, 6.58, 10.28], [4.76, 1.3, 10.47], [4.36, 0.03, 4.66], [2.07, 3.5, 6.23], [7.16, 4.12, 2.07], [0.78, 8.73, 0.41], [7.44, 4.76, 5.3], [5.74, 6.71, 3.46], [9.58, 10.25, 7.34], [2.58, 10.0, 6.33], [5.49, 10.06, 2.43], [6.96, 11.1, 4.53], [1.14, 6.24, 5.09], [3.37, 2.05, 8.24], [10.4, 5.17, 3.52], [0.37, 2.69, 4.09], [8.96, 8.96, 9.53], [9.45, 6.38, 9.87], [6.92, 6.83, 0.95], [6.09, 9.87, 10.37], [0.11, 2.75, 1.23], [10.31, 4.8, 6.14], [4.76, 4.58, 5.55], [2.22, 9.86, 3.7], [8.81, 3.48, 8.03], [5.66, 8.96, 4.86], [4.73, 8.48, 8.41], [0.78, 0.31, 0.87], [0.27, 1.62, 9.8], [7.09, 9.81, 7.92], [2.25, 1.16, 5.13], [8.12, 2.52, 11.03], [2.48, 10.38, 9.93], [2.86, 3.45, 3.82], [9.87, 9.95, 3.72], [9.7, 7.14, 4.89], [9.92, 7.85, 1.89], [10.62, 4.07, 9.94], [3.29, 5.42, 1.39], [8.63, 0.42, 9.51], [3.57, 0.95, 1.64], [7.92, 1.37, 2.52], [4.9, 6.09, 10.39], [7.04, 4.7, 10.51], [8.86, 7.15, 7.51], [0.18, 6.09, 0.55], [3.15, 6.05, 7.81], [5.92, 6.84, 6.13], [6.04, 2.38, 4.25], [1.31, 7.22, 2.52], [8.7, 1.93, 4.89]], "Si": [[8.55, 7.47, 9.03], [2.76, 10.73, 4.95], [0.3, 7.56, 1.35], [4.68, 1.33, 8.86], [3.61, 6.52, 0.27], [5.61, 10.34, 4.0], [9.14, 9.21, 2.45], [0.88, 1.77, 0.19], [5.14, 7.42, 4.8], [6.48, 6.24, 10.7], [3.86, 2.03, 0.53], [10.71, 5.85, 4.99], [5.69, 9.69, 8.83], [7.4, 1.52, 4.05], [6.17, 5.19, 6.16], [8.54, 10.28, 8.56], [1.93, 6.74, 8.71], [1.78, 2.7, 4.82], [7.81, 3.9, 0.63], [10.2, 5.31, 10.83]]}}, "density": {"method": "The volume that VASP's r²SCAN+rVV10 gave after the learned potential's quench.", "known_error": "It was 4% from the measured density (root mean square) in 45 oxide glasses and dense films.", "g_per_cm3": 3.83}, "thermal_conductivity": {"method": "Calculated by the harmonic theory of Allen and Feldman, in r²SCAN+rVV10 without spin, by our plane-wave PAW DFT code. That relaxed the cell's atoms again at its volume, to 0.003 eV/Å, and found its force constants by perturbation theory, at 500 eV and Γ. They were interpolated to 4×4×4 wavevectors, with the long-ranged forces of the Born charges. A mode's diffusivity sums its couplings to the others by the heat flux, and we gave that sum's delta function a Gaussian's standard deviation of 1.2 meV, which is four spacings of the lower half of the modes. The modes have Bose–Einstein statistics, and the structure is frozen at every temperature. Anharmonicity, the long free paths of sound waves, any electrons' heat and a film's interfaces are left out.", "known_error": "It usually reads low, and it failed its check on films. For about 55 bulk oxide glasses at room temperature, it gave a median 0.8 of the measured value, and 0.65 to 1.1 for eight in ten. About a quarter of those were measured as diffusivities, which we multiplied by our own heat capacities. For 19 oxide and nitride films the median was 0.8 too, but that range was 0.5 to 1.6, and it predicted the changes between one laboratory's films no better than assuming none. In–Zn and In–Ga–Zn oxides read 0.45 to 0.75, and no oxide of Hf or Zr could be checked. Other temperatures are nearly unchecked, and the cold values can be much lower still, as Si₃N₄'s was at 100 K.", "at_300_k_w_per_m_k": 0.736, "along_x_y_and_z_at_300_k_w_per_m_k": [0.764, 0.814, 0.631], "by_temperature_w_per_m_k": {"100 K": 0.371, "150 K": 0.518, "200 K": 0.618, "250 K": 0.687, "300 K": 0.736, "400 K": 0.801, "500 K": 0.84, "600 K": 0.864}}, "dielectric_response": {"method": "Perturbation theory in r²SCAN+rVV10 by our DFT code, on a shifted 2×2×2 mesh, with the ions' part from the harmonic modes at Γ. One soft mode can dominate that part in a cell.", "known_error": "These weren't themselves checked against measurements. In 356 oxide cells both constants were a median 2% above those of a method in VASP, whose static constant erred by about 25% against measured oxides. That one was 1.6 to 1.8 times too high for five of nine films with much La or Zr, and only 0.4 to 0.6 of the four highest measured constants, those of Nb₂O₅, SrTa₂O₆, LaLuO₃ and a bismuth borate.", "electronic_dielectric_constant": 2.94, "static_dielectric_constant": 9.99, "mean_born_charges_e": {"La": 3.97, "Mg": 2.05, "O": -1.89, "Si": 3.13}}, "run_times": ["r²SCAN+rVV10 relaxation, perturbation theory with a field and Allen–Feldman sums in our DFT code (103 atoms): 540 s on 16 vCPUs (AMD EPYC)."]}